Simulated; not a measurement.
{"formula": "HfTiFe", "space_group": "Imma", "property": "magnetocrystalline anisotropy and orbital moments", "method": {"name": "r²SCAN with spin–orbit coupling, in the projected form, by second variation, summed by tetrahedra, without the spins' canting", "program": "dft", "known_error": "On 20 ferromagnetic metals in our tests, given their measured structures and orders, it had the measured easy direction for 16 and the anisotropy constant within a factor of two for 10, but another order can reverse its sign. r²SCAN has no unique form for spins that can tilt. On 60 random magnets with small cells, in the DFT code but with smearing, older PAW data and coarser k-meshes, the spin–orbit part in its multicollinear form, which we trust less, differed from the projected form's by a median of 21%, and had the other sign for 6."}, "notes": ["With so heavy an element, second variation can be a third off a self-consistent result.", "The anisotropy is for 0 K, and includes the dipolar energy. We haven't tested the orbital moments against measurements.", "The remaining notes are on the crystal's structure and ground state.", "r²SCAN puts the magnetic metals Cr, Fe and Co too low in energy beside many of their compounds, so one that has been made can seem unstable, most of all where that element is among its competing phases.", "r²SCAN can give a metal moments that are too large, or that the real one lacks, and can choose the wrong order."], "values": {"anisotropy_constant_MJ_per_m3": 0.96, "anisotropy_energy_meV_per_magnetic_atom": 0.29, "easy_axis": "b", "hard_axis": "a", "direction_is_clear_of_the_k_point_error": true, "spin_magnetisation_T": 0.05, "orbital_moments_μB": {"spins along b": {"Hf": -0.016, "Ti": -0.049, "Fe": 0.044}, "spins along c": {"Hf": -0.031, "Ti": -0.036, "Fe": 0.05}}}, "structure": {"cell": {"a": 5.159, "b": 5.413, "c": 7.045}, "sites": [["Hf", "4e", 0, 0.25, 0.6175], ["Ti", "4a", 0, 0, 0], ["Fe", "4c", 0.25, 0.25, 0.25]], "relaxed_in": "r²SCAN", "starting_structure": "a calculated one from the Alexandria database"}, "ground_state": {"method": "r²SCAN", "program": "dft", "energy_above_hull_meV_per_atom": 20, "magnetic_order": "ferrimagnetic"}, "notes_on_the_results": {"notes": ["Spin–orbit coupling is added to the collinear state by second variation. In r²SCAN the spin moments within atomic spheres are Hf −0.36, Ti −0.66, Fe 2.02 μB. The magnetic atoms are taken to be those of Fe.", "The easiest direction is b. Spins along c cost 0.293 meV per magnetic atom more, and along a, the hardest, 0.843. The barrier between the first two is K = 0.96 MJ/m³, to within about 0.05 from the k-points and how they are summed.", "In meV per magnetic atom, the energy along c less that along b is made of +0.290 from spin–orbit coupling in second variation with smearing, −0.010 from removing the smearing and +0.014 from the dipolar fields between the atoms (without a sample's shape). Half the change in each element's spin–orbit energy is Hf +0.232, Ti −0.018, Fe +0.002. That splits what two elements cause together equally between them, and would add up to the first part if second order were exact.", "Orbital moments are means over a site's atoms, projected on orthogonalised (Löwdin) atomic orbitals, in second variation, and positive where parallel to the atom's spin.", "The anisotropy field 2|K|/M would be 45.0 T and the hardness 20.54, but no field, magnetic hardness or energy product is given as a value where μ₀M is under 0.2 T.", "The dipolar part is summed over the spin density of the run without spin–orbit coupling. It leaves out each atom's field on itself, taking an atom to be all the points that lie nearest to it. With touching spheres as the atoms, it would be +0.015 meV per magnetic atom, in place of +0.014.", "In its projected form, r²SCAN sees the spin density only along the direction that is being tested, so a tilt of the spins away from that direction has no exchange field. Symmetry lets the spins cant when they lie along some of these directions. The projected form leaves out the energy of that canting, which can exceed the whole anisotropy, and reverse its sign.", "The finest k-mesh has 11,664 points. The directions' energies are summed on it by tetrahedra, which have no smearing but converge more slowly with the k-mesh. The density, the spin and orbital moments and the elements' shares have a Gaussian smearing of 0.1 eV. The PAW data and the cutoff, of 561 eV, are the defaults of the DFT code."]}, "run_times": {"this_property": ["r²SCAN single point (6 atoms, 432 k-points, spin-polarised): 39 s on 4 vCPUs (Intel Xeon).", "NumPy and SciPy, dipolar sum over the spin density: 5 s on 4 vCPUs (Intel Xeon).", "r²SCAN single point with force-theorem magnetic anisotropy, continued from the converged state, 2 runs (6 atoms, 432 k-points, spin-polarised): 6.6 min (3,456-point k-mesh for the non-self-consistent bands) and 15 min (11,664-point k-mesh for the non-self-consistent bands) on 4 vCPUs (Intel Xeon).", "Together these used 90 vCPU-minutes."]}}